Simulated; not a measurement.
{"fragment": "SiHCl2", "formula": "SiHCl2", "face": "Ti₅Si₃(0001)", "about": "Part of a network of reactions for the thermal atomic layer deposition of Ti5Si3 on itself. The slab was cut from the crystal at rev-vdW-DF2's lattice (a = 7.444, c = 5.105 Å), and is 7.7 Å thick, with its lowest 53% of atoms held and Si and Ti outermost. In rev-vdW-DF2 it had the lowest surface energy of 13 endings of 3 low-index faces that aren't polar, each in its smallest cell, at chemical potentials midway between those of the film's equilibria with its two neighbouring solids. It's a magnet in rev-vdW-DF2, with up to 0.3 μB on an atom, and the learned potentials that proposed its structures take no spin. In rev-vdW-DF2's tests of this slab with Cl, CO and an adatom, a finer k-mesh than the energies' moved an energy of adsorption by up to 0.005 eV (0.2%), and more held layers by 0.08 eV (3.8%), where the percentages are of those energies' mean size. The moments lie in the slab's held underside, and the calculated crystal has none. They vary by a few μB a cell with the method and the k-mesh, at little cost in energy. r²SCAN+rVV10 would make the clean slab a stronger magnet, and 10 meV an atom lower than without spin, but that state isn't used.", "method": "Plane-wave PAW DFT. rev-vdW-DF2 made the structures and vibrations, from starts that learned potentials proposed, and r²SCAN+rVV10, optB88-vdW and RPBE are single points on those structures. optB88-vdW is close kin to rev-vdW-DF2, so their agreement shows little, and RPBE has no dispersion, so it binds large fragments too weakly. A star marks what is adsorbed. Each fragment is alone in its cell on a clean face, where a film that grows is crowded and rough. Energies are electronic, with no zero-point energy unless they say so. The slab is Ti54Si36, with its lowest 48 atoms held, in a cell of 1.44 nm² by 25 Å, with a dipole correction. Its k-mesh is 2×2 shifted for structures and 3×3 shifted for energies, which are extrapolated from a Gaussian smearing of 0.2 eV. Each energy had a search for lower electronic states. rev-vdW-DF2's also tested for a magnet, and the other methods have spin only where it found one. Free molecules and solids were relaxed in rev-vdW-DF2 too, in cells and meshes of their own, and each method has one cutoff for them and the slab. Atoms count as bonded within 1.22 times the sum of their covalent radii plus 0.1 Å, and hollows of different stacking aren't told apart. Wavenumbers are with the slab held still, so by the reduced mass the stretch of a bond to one of its atoms is too low, by up to about half where that atom is much the lighter.", "search": "The learned potential PET-MAD relaxed 112 starts, which were made by docking it at random sites. It then tried 64 changes to the lowest. Another learned potential relaxed 144 more starts. DFT relaxed 3 of the proposed structures.", "known_errors": ["Against 9 binding energies of H, O and small molecules on Ru, Rh and Ir, derived from measurements, the mean absolute error was 0.33 eV (29% of the mean size) in rev-vdW-DF2, 0.49 (43%) in r²SCAN+rVV10, 0.33 (29%) in optB88-vdW and 0.29 (25%) in RPBE. In rev-vdW-DF2, all of them were too strong. RPBE's error is mostly that of NH₃ and two alkanes, which it binds too weakly or not at all. In rev-vdW-DF2, 7 differences between them of over 0.2 eV (0.61 on average) were 25% off, and 100% had the right sign. So rev-vdW-DF2 missed our pass mark (0.2 eV and 25%, with differences under 50% off and 85% right in sign). Trends between faces are barely tested. No measured case had a halogen, a precursor or a large ligand, or was on Mo or a compound.", "A random 75 early fragments were searched again, about three times as hard and from another seed. In rev-vdW-DF2 that found a state over 0.1 eV lower (3% of a mean formation energy) in 6 of them, by at most 0.8 eV. The larger ones among them had had about 50 to 65 starts on PET-MAD, where later ones have 112."], "first_starts_that_became_something_else_on_PET-MAD": {"SiHCl* + Cl*": 30, "SiCl2* + H*": 9, "SiH* + 2 Cl*": 6, "SiCl* + Cl* + H*": 1}, "formation_energy_eV": {"reaction": "2 HCl(g) + SiH4(g) → SiHCl2* + 2.5 H2(g)", "rev-vdW-DF2": -4.16, "r²SCAN+rVV10": -4.31, "optB88-vdW": -4.12, "RPBE": -2.94, "range": "1.37 eV, 35% of their mean size (0.19 eV without RPBE)", "signs": "agree"}, "in_rev-vdW-DF2": {"bonded": "Cl to 1 Ti (×2); Si to 3 Ti", "bonds_to_the_slab_Å": {"Cl1–Ti(s)": [2.68], "Si2–Ti(s)": [2.48, 2.58, 2.58], "Cl4–Ti(s)": [2.68]}, "own_bonds_Å": {"Cl1–Si2": 2.15, "Si2–H3": 1.56, "Si2–Cl4": 2.15}, "bader_charge_e": -0.87, "bader_charges_e": {"Cl1": -0.72, "Si2": 1.21, "H3": -0.63, "Cl4": -0.72}, "work_function_eV": {"clean": 4.54, "with_it": 4.58}, "d_band_centre_of_the_bonded_atoms_when_clean_eV": 0.95, "moment_of_the_cell_μB": {"clean": 2.07, "with_it": 0.33}, "largest_move_of_a_slab_atom_Å": 0.11, "wavenumbers_cm-1": "85 85 102 148 161 198 261 425 435 629 778 1804", "poses_and_their_eV_above_it_on_the_structures_mesh": [["Cl to 1 Ti (×2); Si to 3 Ti", 0.0], ["Cl to 1 Ti (×2); Si to 3 Ti; H to 3 Ti", 0.23]], "structure_Å": "Cl1 0.00 0.00 2.57; Si2 0.04 1.90 1.57; H3 -1.26 2.65 1.96; Cl4 1.67 2.89 2.57; Ti(s) 0.16 -0.06 -0.10; Ti(s) -1.48 2.78 -0.17; Ti(s) 1.80 2.78 -0.10"}, "doubts": ["Some of these results are doubtful; see the notes after them."], "notes_on_the_results": {"doubts": ["It has no spin in r²SCAN+rVV10, which would make the slab a stronger magnet. Its energy includes rev-vdW-DF2's change with spin less the clean slab's, of -0.01 eV.", "It had the program's warning on its electronic state: unconfirmed state.", "In DFT 1 of its 3 starts didn't stay whole, and the lowest of those became SiH* + 2 Cl*, so this minimum may be a high and short-lived one, whose energy is no guide to how strongly the face binds it."]}, "run_times": ["a search for a fragment's poses with the learned potential PET-MAD (94 atoms): 743 s on 16 vCPUs (Intel Xeon).", "relaxations with a learned potential, and not DFT (94 atoms): 13 s on one shared H100.", "rev-vdW-DF2 relaxation of a slab, 4 runs (90 to 94 atoms): 360 to 3,587 s each on 16 vCPUs (AMD EPYC, Intel Xeon).", "rev-vdW-DF2 single point on a slab, with a search for lower electronic states, 5 runs (90 to 94 atoms): 38 to 9,352 s each on 16 vCPUs (AMD EPYC, Intel Xeon).", "r²SCAN+rVV10 single point on a slab, with a search for lower electronic states, 2 runs (90 to 94 atoms): 334 to 430 s each on 16 vCPUs (Intel Xeon).", "optB88-vdW single point on a slab, with a search for lower electronic states, 2 runs (90 to 94 atoms): 889 to 1,938 s each on 16 vCPUs (AMD EPYC).", "RPBE single point on a slab, with a search for lower electronic states, 2 runs (90 to 94 atoms): 1,175 to 2,734 s each on 16 vCPUs (AMD EPYC, Intel Xeon).", "rev-vdW-DF2 force constants of an adsorbate by finite differences in the DFT code (94 atoms): 2,424 s on 16 vCPUs (Intel Xeon)."]}